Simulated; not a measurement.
{"formula": "TiVSe4", "space_group": "P2/m", "property": "magnetic moments under pressure", "method": {"name": "r²SCAN+rVV10, from cells of slightly less and more volume with the shape and atoms relaxed, at 0 K", "program": "dft", "known_error": "In our tests of r²SCAN on three strongly magnetic metals, the net moment's fall with pressure was within 12% of the measured one in two of them, but three times too small in YFe₂, and in 29 crystals whose d ln m/d ln V was 1 or more, another meta-GGA found no magnetic order in half, and typically differed by a factor of two in the rest."}, "notes": ["Its molecules, chains or layers are only weakly bound to one another, so the modulus, and any slope per GPa, is rough.", "The remaining notes are on the crystal's structure and ground state.", "Without a U, r²SCAN+rVV10 can turn an insulating sulfide or selenide with moments into a metal, as r²SCAN did GaV₄S₈ in our tests, though most such metals had no gap in HSE06 either.", "r²SCAN+rVV10 can give a metal moments that are too large, or that the real one lacks, and can choose the wrong order."], "values": {"log_moment_slope_with_log_volume": 0.12, "hydrostatic_bulk_modulus_GPa": 30.8}, "structure": {"cell": {"a": 6.026, "b": 3.465, "c": 6.085, "beta": 90.24}, "sites": [["Ti", "1a", 0, 0, 0], ["V", "1e", 0.5, 0.5, 0], ["Se", "2m", 0.337, 0, 0.7498], ["Se", "2n", 0.1683, 0.5, 0.254]], "relaxed_in": "r²SCAN+rVV10", "starting_structure": "a calculated one from the Materials Project"}, "ground_state": {"method": "r²SCAN+rVV10", "program": "dft", "energy_above_hull_meV_per_atom": 11, "magnetic_order": "ferromagnetic"}, "notes_on_the_results": {"notes": ["With 2% less and more volume (steps of 0.02 in ln V), and the shape and atoms relaxed, in the same magnetic order, the pressure changes by +0.69 and −0.54 GPa, which is a bulk modulus of 30.8 GPa. Each 1% of volume changes a by 0.10%, b by 0.12% and c by 0.78%, and the angles too.", "The integral of the spin density's size, which is 0.36 μB per atom, changes by −0.53% when squeezed and by −0.03% when stretched, so d ln m/d ln V is 0.12. The net moment changes by +0.014 and −0.003 μB per formula unit."]}, "run_times": {"this_property": ["r²SCAN+rVV10 relaxation in a fixed cell, 9 runs (6 atoms, 640 k-points, spin-polarised): from 16 s (1 step) to 52 s (4 steps) on 16 vCPUs, summing to 4.6 min."]}}